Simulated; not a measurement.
{"material": "amorphous Zn₄₃In₃₃Sn₂₄ oxide", "nominal_atomic_percent": {"In": 13.72, "O": 58.42, "Sn": 9.98, "Zn": 17.88}, "how_its_cells_were_made": "The learned potential PET-MAD-S 1.6 cooled 6 melts of about 101 atoms (starting temperature 3400 to 4000 K) at 75 to 87 K/ps, with its pressure corrected to DFT's, to 45% of their starting temperature, and then to 300 K in a few ps. VASP, in r²SCAN+rVV10 without spin, then relaxed each glass's atoms and volume at 0 K. Springs kept the hot anions from pairing. So fast a quench leaves more disorder than a real glass has, and the composition may really crystallise or unmix.", "cell": "Number 6 of 6. One cell's values scatter about the glass's.", "atoms_in_the_cell": {"In": 14, "O": 59, "Sn": 10, "Zn": 18}, "structure": {"method": "A learned potential's quench, last relaxed in r²SCAN+rVV10 by our DFT code.", "cubic_cell_side_angstrom": 10.887, "positions_angstrom": {"In": [[6.43, 8.61, 9.4], [6.54, 0.9, 8.53], [9.6, 1.17, 9.66], [3.8, 5.94, 9.3], [3.3, 10.6, 8.51], [8.16, 2.91, 6.21], [9.68, 7.22, 1.78], [2.29, 0.8, 1.02], [1.12, 5.46, 7.61], [8.62, 3.56, 1.41], [6.39, 0.88, 0.88], [6.46, 3.84, 9.21], [0.74, 3.72, 2.13], [9.56, 0.31, 1.8]], "O": [[5.7, 2.42, 2.16], [6.14, 5.93, 2.67], [4.55, 1.15, 7.62], [8.82, 8.76, 5.68], [1.5, 9.6, 8.84], [3.79, 9.51, 6.73], [4.38, 10.59, 1.7], [6.45, 6.54, 5.43], [1.95, 4.77, 9.5], [9.14, 5.89, 5.46], [9.98, 9.24, 1.13], [6.5, 9.59, 7.34], [4.44, 3.69, 5.39], [2.81, 1.16, 9.93], [7.27, 3.76, 4.46], [7.22, 4.5, 7.31], [2.93, 7.2, 10.78], [8.22, 6.94, 0.33], [10.33, 4.03, 0.22], [2.1, 3.73, 6.77], [9.12, 5.18, 2.6], [1.1, 5.97, 5.51], [3.36, 4.75, 3.01], [2.65, 6.86, 7.8], [4.68, 4.38, 8.16], [10.27, 2.2, 2.65], [7.13, 1.16, 6.54], [4.8, 0.91, 4.6], [8.15, 7.73, 3.27], [7.21, 4.42, 0.14], [0.17, 0.51, 0.18], [1.22, 0.7, 6.11], [1.03, 5.73, 1.67], [9.84, 10.31, 8.55], [0.1, 7.75, 3.35], [5.76, 2.06, 10.08], [8.1, 7.72, 8.28], [10.36, 10.6, 3.74], [1.43, 3.21, 4.06], [4.5, 9.45, 9.75], [3.72, 6.41, 5.28], [5.51, 9.0, 4.12], [8.42, 1.65, 0.6], [10.08, 2.41, 5.72], [2.52, 9.05, 4.36], [0.68, 8.43, 6.41], [2.02, 0.49, 3.12], [7.61, 10.59, 2.53], [10.02, 5.54, 8.3], [3.72, 7.73, 2.4], [4.45, 5.12, 0.53], [8.32, 2.56, 8.69], [2.35, 2.92, 1.03], [5.83, 6.55, 9.56], [0.23, 2.48, 8.86], [5.88, 8.21, 0.82], [0.01, 7.39, 10.41], [1.96, 9.52, 1.0], [7.19, 10.5, 10.07]], "Sn": [[2.98, 6.09, 1.61], [2.69, 7.98, 6.12], [3.88, 10.34, 3.71], [10.42, 7.37, 5.18], [6.36, 6.17, 0.66], [3.9, 8.84, 0.66], [0.42, 1.44, 4.36], [2.64, 4.61, 4.92], [0.44, 9.37, 10.49], [7.7, 5.71, 3.97]], "Zn": [[5.41, 0.05, 6.19], [4.24, 3.41, 1.53], [0.66, 2.34, 7.03], [8.23, 6.13, 7.18], [8.63, 9.67, 4.02], [9.23, 6.97, 9.59], [9.74, 3.88, 9.21], [0.63, 5.6, 10.63], [0.48, 10.2, 7.25], [1.06, 9.42, 3.07], [1.95, 2.86, 9.85], [5.49, 5.09, 6.37], [8.52, 9.5, 7.46], [6.61, 8.44, 5.76], [6.71, 8.85, 2.45], [3.87, 2.85, 7.16], [5.6, 2.68, 4.08], [4.91, 7.03, 3.86]]}}, "density": {"method": "The volume that VASP's r²SCAN+rVV10 gave after the learned potential's quench.", "known_error": "It was 4% from the measured density (root mean square) in 45 oxide glasses and dense films.", "g_per_cm3": 6.32}, "thermal_conductivity": {"method": "Calculated by the harmonic theory of Allen and Feldman, in r²SCAN+rVV10 without spin, by our plane-wave PAW DFT code. That relaxed the cell's atoms again at its volume, to 0.003 eV/Å, and found its force constants by perturbation theory, at 500 eV and Γ. They were interpolated to 4×4×4 wavevectors, with the long-ranged forces of the Born charges. A mode's diffusivity sums its couplings to the others by the heat flux, and we gave that sum's delta function a Gaussian's standard deviation of 0.97 meV, which is four spacings of the lower half of the modes. The modes have Bose–Einstein statistics, and the structure is frozen at every temperature. Anharmonicity, the long free paths of sound waves, any electrons' heat and a film's interfaces are left out.", "known_error": "It usually reads low, and it failed its check on films. For about 55 bulk oxide glasses at room temperature, it gave a median 0.8 of the measured value, and 0.65 to 1.1 for eight in ten. About a quarter of those were measured as diffusivities, which we multiplied by our own heat capacities. For 19 oxide and nitride films the median was 0.8 too, but that range was 0.5 to 1.6, and it predicted the changes between one laboratory's films no better than assuming none. In–Zn and In–Ga–Zn oxides read 0.45 to 0.75, and no oxide of Hf or Zr could be checked. Other temperatures are nearly unchecked, and the cold values can be much lower still, as Si₃N₄'s was at 100 K.", "at_300_k_w_per_m_k": 0.794, "along_x_y_and_z_at_300_k_w_per_m_k": [0.787, 0.785, 0.81], "by_temperature_w_per_m_k": {"100 K": 0.457, "150 K": 0.593, "200 K": 0.686, "250 K": 0.75, "300 K": 0.794, "400 K": 0.847, "500 K": 0.875, "600 K": 0.892}}, "dielectric_response": {"method": "Perturbation theory in r²SCAN+rVV10 by our DFT code, on a shifted 2×2×2 mesh, with the ions' part from the harmonic modes at Γ. One soft mode can dominate that part in a cell.", "known_error": "These weren't themselves checked against measurements. In 356 oxide cells both constants were a median 2% above those of a method in VASP, whose static constant erred by about 25% against measured oxides. That one was 1.6 to 1.8 times too high for five of nine films with much La or Zr, and only 0.4 to 0.6 of the four highest measured constants, those of Nb₂O₅, SrTa₂O₆, LaLuO₃ and a bismuth borate.", "electronic_dielectric_constant": 4.42, "static_dielectric_constant": 16.5, "mean_born_charges_e": {"In": 3.24, "O": -2.1, "Sn": 3.99, "Zn": 2.15}}, "run_times": ["r²SCAN+rVV10 relaxation, perturbation theory with a field and Allen–Feldman sums in our DFT code (101 atoms): 733 s on 16 vCPUs (AMD EPYC)."]}